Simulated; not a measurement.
{"formula": "Ac2NSBr", "space_group": "C2/m", "property": "refractive index and optical absorption", "method": {"name": "r²SCAN+rVV10 by independent particles, moved to HSE06's gap, without excitons, local fields, phonons or spin–orbit coupling", "program": "dft", "known_error": "In our tests on 54 crystals with direct gaps over 1.2 eV, it missed the refractive index measured below the gap by 3% on average, while Abbe numbers were about a quarter too high, and absorption near the edge was often only half the measured."}, "notes": ["The onsets share the error of HSE06's gap. In our tests on 150 semiconductors to which it gave 1 to 4 eV, HSE06 missed the measured gap by 0.3 eV on average, and was up to about 1 eV too narrow in ionic ones.", "The remaining notes are on the crystal's structure and ground state.", "The gap in r²SCAN+rVV10 is typically 20 to 30% too narrow, by our tests."], "caution": "Some of these results are doubtful; see the notes after them.", "values": {"refractive_index_at_long_wavelengths": 2.25, "electronic_permittivity": 5.08, "refractive_index_at_589_nm": 2.36, "refractive_index_at_589_nm_by_polarisation": {"nearly perpendicular to the ab plane": 2.28, "along b": 2.39, "at 9° from a": 2.42}, "birefringence_at_long_wavelengths": 0.094, "birefringence_at_589_nm": 0.133, "abbe_number": null, "onset_of_direct_absorption_at_1_per_μm_eV": 2.99, "onset_above_band_gap_eV": 0.88, "onset_of_direct_absorption_at_10_per_μm_eV": 3.41, "direct_absorption_at_589_nm_per_μm": 0, "efficiency_of_an_ideal_solar_cell_0.5_μm_thick_by_direct_absorption_percent": 3.3}, "structure": {"cell": {"a": 16.102, "b": 4.218, "c": 9.346, "beta": 117.44}, "sites": [["Ac", "4i", 0.1148, 0, 0.1907], ["Ac", "4i", 0.3876, 0, 0.183], ["N", "4i", 0.0547, 0, 0.8951], ["S", "4i", 0.2608, 0, 0.8285], ["Br", "4i", 0.391, 0, 0.5468]], "relaxed_in": "r²SCAN+rVV10", "starting_structure": "a calculated one from the Alexandria database"}, "ground_state": {"method": "r²SCAN+rVV10", "program": "dft", "energy_above_hull_meV_per_atom": 23, "magnetic_order": "none"}, "notes_on_the_results": {"notes": ["Every transition is moved up by 0.65 eV, which makes the least direct gap 2.81 eV, as in HSE06. The band gap in HSE06 is 2.11 eV, and without phonons nothing is absorbed between the two.", "The transition across r²SCAN+rVV10's least direct gap, at Γ, is forbidden or nearly so: its Kane energy 2|p|²/m is under 0.01 eV. The first transition at that point whose mean Kane energy is 1 eV or more lies 0.41 eV higher.", "Some polarisation reaches 1 per μm at 2.98 eV, and at 3.68 eV all of them do, a spread of 0.70 eV. The first polarisation lies at 4° from a and the last nearly perpendicular to the ab plane, 83° apart.", "Up to 10 eV, the mean ε₂, smoothed by 0.1 eV, has peaks of 2.3 at 3.6 eV and 7.3 at 7.4 eV.", "The mean index rises by 0.1024 from 656 to 486 nm, for an Abbe number of 13.3, which doesn't count, since with phonons the crystal would absorb some of that light across its indirect gap.", "Sunlight (AM1.5G) offers 12.3 mA/cm² above the band gap of 2.11 eV, of which a film 500 nm thick on a mirror, with no reflection at its front, absorbs 2.0 by direct transitions. With only the radiative loss of a perfect absorber with that gap, a film's efficiency would be 3.3%. With so indirect a gap a real film also absorbs with a phonon's help, as silicon does, and could be far more efficient."]}, "run_times": {"this_property": ["HSE06 single point with band energies (10 atoms, 60 k-points, bands at 5 k-points): 37 s on 32 vCPUs (Intel Xeon).", "r²SCAN+rVV10 single point with independent-particle optics, 2 runs (10 atoms, 60 k-points): 1.8 min (1 k-point for the optics, 67 empty bands) and 25 min (99 empty bands, k·p interpolation between the k-points) on 4 vCPUs (Intel Xeon).", "Together these used 2.1 vCPU-hours."]}}